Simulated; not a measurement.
{"formula": "Mn4SiO4(TeO3)Br2", "space_group": "P2_1/m", "property": "magnetic ground state among collinear orders", "method": {"name": "r²SCAN+U+rVV10 (U = 1.7 eV on Mn)", "program": "dft", "known_error": "On oxides and halides with a U in our tests, it told rightly whether a magnet has a net moment or is an antiferromagnet in 158 of 184, missed measured ordered moments by 0.3 μB on average, and gave an order to 10 of 11 that really have none. Its competing phases and elements may have used one too. Put on one zero, their energies agreed within 0.13 meV per atom in nine of ten, but about one magnetic run in fifty ended in another state."}, "notes": ["The moments are spins alone, and a site's is that within a sphere whose radius is about 0.4 of its atom's shortest bond.", "A label such as Mn1 counts that element's sites, in the structure's order.", "The values with spin–orbit coupling rest on a further run, with no atom moved and the spins started along c. All the others leave it out.", "In our tests on oxides of divalent Mn or Ni, the gap in r²SCAN with a U was mostly too narrow, by up to 1.8 eV."], "caution": "Some of these results are doubtful; see the notes after them.", "values": {"magnetic_order": "antiferromagnetic", "kind_of_order_is_decided_in_this_method": true, "net_moment_μB_per_formula_unit": 0.0, "site_moments_μB": {"Mn1": [4.09, -4.09], "Mn2": [4.24, -4.24], "Mn3": [4.11, -4.11], "O5": [0.05, -0.05, 0.01, -0.01]}, "with_spin_orbit": {"sizes_of_spin_moments_μB": {"Mn": {"from": 4.09, "to": 4.24}}}, "without_it_on_the_same_k_points": {"sizes_of_spin_moments_μB": {"Mn": {"from": 4.09, "to": 4.24}}}, "list_of_orders": [{"order": "the ground state's order (spins opposed in half of the Mn2–Mn3 pairs at 3.20 Å, none of the Mn3–Mn3 pairs at 3.83 Å, all at 5.03 Å, all of the Mn1–Mn1 pairs at 5.55 Å and all of the Mn2–Mn2 pairs at 5.68 Å)", "energy_meV_per_magnetic_atom": -21}, {"order": "spins opposed in all of the Mn2–Mn3 pairs at 3.20 Å, half of the Mn3–Mn3 pairs at 3.83 Å, half at 5.03 Å, none of the Mn1–Mn1 pairs at 5.55 Å and half of the Mn2–Mn2 pairs at 5.68 Å", "energy_meV_per_magnetic_atom": -19.3}, {"order": "spins opposed in half of the Mn2–Mn3 pairs at 3.20 Å, none of the Mn3–Mn3 pairs at 3.83 Å, 2/3 at 5.03 Å, none of the Mn1–Mn1 pairs at 5.55 Å and all of the Mn2–Mn2 pairs at 5.68 Å", "energy_meV_per_magnetic_atom": -18.8}, {"order": "parallel spins", "energy_meV_per_magnetic_atom": 0}]}, "structure": {"cell": {"a": 5.546, "b": 6.452, "c": 12.788, "beta": 93.67}, "sites": [["Mn", "2e", 0.0407, 0.25, 0.3218], ["Mn", "2e", 0.1495, 0.25, 0.8338], ["Mn", "4f", 0.3565, 0.0047, 0.133], ["Si", "2e", 0.8448, 0.25, 0.061], ["O", "2e", 0.1206, 0.25, 0.1143], ["O", "2e", 0.4909, 0.25, 0.7642], ["O", "2e", 0.848, 0.25, 0.9323], ["O", "4f", 0.1048, 0.5475, 0.2726], ["O", "4f", 0.2934, 0.5363, 0.9091], ["Te", "2e", 0.7051, 0.25, 0.652], ["Br", "2e", 0.1545, 0.25, 0.5196], ["Br", "2e", 0.5764, 0.25, 0.3233]], "relaxed_in": "r²SCAN+U+rVV10 (U = 1.7 eV on Mn)", "starting_structure": "a measured one from the Crystallography Open Database"}, "ground_state": {"method": "r²SCAN+U+rVV10", "program": "dft", "energy_above_hull_meV_per_atom": 0}, "notes_on_the_results": {"notes": ["By their coarse meshes of k-points, the list's energies can be several meV off.", "Spins are opposed in all of the Mn3–Mn3 pairs at 3.17 Å and in half of the Mn2–Mn3 pairs at 3.20 Å. The pairs that Br bridges at over 140° are Mn–Br–Mn at 5.55 Å (179°), all opposed.", "This is the lowest state found from 62 collinear starts. The list's distances and energies, per Mn, are from rougher runs with fewer k-points, on the structure relaxed from parallel spins. With the two compared states relaxed and with the full k-points, this state lies 23 meV per Mn below parallel spins. The list leaves out further states, from −18.4 up.", "In its magnetic order, a distortion strains the crystal by up to 0.2% and shifts atoms by up to 0.02 Å, which is averaged out in the structure that is given."]}}